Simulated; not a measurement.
{"formula": "TmZn", "space_group": "Pm-3m", "property": "relaxed structure and ground state", "method": {"name": "BLYP", "program": "our DFT code", "in_general": "The crystal is relaxed with density functional theory in our DFT code, a plane-wave PAW code, using BLYP, a GGA functional, with spin. DFT starts from a learned potential's guess (PET-MAD or PET-OMat) where that lies near the starting structure, and from the starting structure too where the guess goes far. A few collinear magnetic orders are tried wherever a moment survives, and the relaxation keeps the starting symmetry unless such an order lowers it. All this is at 0 K, for perfectly ordered crystals, without zero-point energy, spin–orbit coupling, a Hubbard U or long-range dispersion forces.", "caveats": ["Holding 4f in the core can leave false steps in formation energy against La and Lu, which keep it in the valence. We haven't measured them in BLYP. A frozen 4f shell overstates the lanthanides' contraction. In our r²SCAN tests against measured cells, insulators' volumes were typically 2% too large with Pr or Nd and 1 to 2% too small with Dy to Tm, against 0.5% too large with Y, La or Lu.", "Our PAW files hold the 4f electrons of Tm in the core, as those of a trivalent ion, so its 4f moments and levels are left out unless a method treats that shell by name."]}, "notes": ["Tm is calculated as trivalent, with its 4f electrons held in the core, so their moment and levels are left out. Its PAW file is pslibrary's, regenerated by Quantum ESPRESSO 7.5's atomic code with an added f projector that was set by agreement with VASP.", "Holding 4f in the core can leave false steps in formation energy against La and Lu, which keep it in the valence. We haven't measured them in BLYP. A frozen 4f shell overstates the lanthanides' contraction. In our r²SCAN tests against measured cells, insulators' volumes were typically 2% too large with Pr or Nd and 1 to 2% too small with Dy to Tm, against 0.5% too large with Y, La or Lu."], "values": {"volume_Å3_per_atom": 22.71, "density_g_per_cm3": 8.57, "formation_energy_eV_per_atom": -0.366, "band_gap_eV": 0.0, "magnetic_order_without_4f_moments": "none"}, "structure": {"cell": {"a": 3.568}, "sites": [["Tm", "1a", 0, 0, 0], ["Zn", "1b", 0.5, 0.5, 0.5]], "relaxed_in": "BLYP", "starting_structure": "a measured one from the Crystallography Open Database", "before_relaxation": {"space_group": "Pm-3m", "cell": {"a": 3.514}, "sites": [["Tm", "1a", 0, 0, 0], ["Zn", "1b", 0.5, 0.5, 0.5]]}}, "measured": ["Measured at an unlisted temperature: a = 3.514 Å (Sov. J. Contemp. Phys. 25, 24, 1990; COD 1539463). The relaxed volume is 4.7% larger."], "notes_on_the_results": {"notes": ["Relaxed TmZn: space group Pm-3m, 2 atoms in the primitive cell, 22.71 Å³ per atom, 8.57 g/cm³", "Neighbours: Tm has 8 Zn at 3.09 Å and 6 Tm at 3.57 Å. Zn has 8 Tm at 3.09 Å [cube]. The shortest Zn–Zn distance is 3.57 Å.", "Formation energy: −0.366 eV per atom, from hcp Tm (space group P6_3/mmc) and hcp Zn (space group P6_3/mmc).", "Magnetism: no moments. No lower state came from starting with parallel or opposed spins. Tm's 4f moment is left out, since its 4f electrons are held in the core.", "Band gap (BLYP): none, so it is a metal. The density of states at the Fermi level, averaged over about 0.1 eV, is 1.11 per eV per atom."]}, "run_times": {"this_calculation": ["The learned potential PET-OMat, first guess at the structure, which DFT may not use (2 atoms): 7 s on 4 vCPUs (Intel Xeon).", "Our DFT code, BLYP single point, 13 runs: from 3 s (2 atoms, 1,372 k-points, light settings) to 14 s (4 atoms, 864 k-points, spin-polarised, light settings) on 4 vCPUs (Intel Xeon), summing to 88 s.", "Our DFT code, BLYP relaxation, 2 runs (2 atoms): 15 s (4,394 k-points, 4 steps) and 17 s (2,000 k-points, 7 steps) on 4 vCPUs (Intel Xeon).", "Our DFT code, BLYP single point with band energies (2 atoms, 11×11×11 k-mesh, bands at 176 k-points): 3 s on 4 vCPUs (Intel Xeon).", "Together these used 8.7 vCPU-minutes."]}}